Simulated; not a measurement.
{"formula": "CsNa2Cd2Cl7", "space_group": "I4/mmm", "property": "refractive index and optical absorption", "method": {"name": "r²SCAN+rVV10 by independent particles, moved to HSE06's gap, without excitons, local fields, phonons or spin–orbit coupling", "program": "dft", "known_error": "In our tests on 54 crystals with direct gaps over 1.2 eV, it missed the refractive index measured below the gap by 3% on average, while Abbe numbers were about a quarter too high, and absorption near the edge was often only half the measured."}, "notes": ["The onsets share the error of HSE06's gap. In our tests on 31 oxides and halides of Zn, Cd, Ga, In, Ge, Sn or Sb, HSE06's gap was nearly always narrower than the measured one, by 0.55 eV on average.", "The remaining notes are on the crystal's structure and ground state.", "The gap of a halide in r²SCAN+rVV10 is typically 25 to 35% too narrow, by our tests."], "values": {"refractive_index_at_long_wavelengths": 1.75, "electronic_permittivity": 3.07, "refractive_index_at_589_nm": 1.78, "birefringence_at_long_wavelengths": 0.001, "birefringence_at_589_nm": 0.003, "abbe_number": 33, "onset_of_direct_absorption_at_1_per_μm_eV": 4.26, "onset_above_band_gap_eV": 0.45, "onset_of_direct_absorption_at_10_per_μm_eV": 5.69, "direct_absorption_at_589_nm_per_μm": 0, "efficiency_of_an_ideal_solar_cell_0.5_μm_thick_by_direct_absorption_percent": 0.0}, "structure": {"cell": {"a": 5.35, "c": 21.428}, "sites": [["Cs", "2a", 0, 0, 0], ["Na", "4d", 0, 0.5, 0.25], ["Cd", "4e", 0, 0, 0.3806], ["Cl", "2b", 0, 0, 0.5], ["Cl", "4e", 0, 0, 0.2603], ["Cl", "8g", 0, 0.5, 0.1195]], "relaxed_in": "r²SCAN+rVV10", "starting_structure": "a calculated one from the Alexandria database"}, "ground_state": {"method": "r²SCAN+rVV10", "program": "dft", "energy_above_hull_meV_per_atom": 18, "magnetic_order": "none"}, "notes_on_the_results": {"notes": ["Every transition is moved up by 0.77 eV, which makes the least direct gap 4.25 eV, as in HSE06. The band gap in HSE06 is 3.81 eV, and without phonons nothing is absorbed between the two.", "The transition across r²SCAN+rVV10's least direct gap, at Γ, is allowed: its Kane energy 2|p|²/m is 2.59 eV, as a mean over polarisations (3.9 across c and 0.00 along c). That is summed over the 2 transitions within about 0.03 eV of the lowest. Another strong transition lies only 0.10 eV higher, and isn't counted.", "Some polarisation reaches 1 per μm at 4.25 eV, and at 4.35 eV all of them do, a spread of 0.10 eV. By axis, it is first reached at 4.25 eV across c and 4.35 eV along c.", "Up to 11 eV, the mean ε₂, smoothed by 0.1 eV, has peaks of 2.3 at 6.8 eV, 3.5 at 9.2 eV and 3.8 at 10.3 eV."]}, "run_times": {"this_property": ["HSE06 single point with band energies (12 atoms, 25 k-points, bands at 6 k-points): 19 s on 16 vCPUs (Intel Xeon).", "r²SCAN+rVV10 single point with independent-particle optics (12 atoms, 64 k-points, 114 bands, k·p interpolation between the k-points): 35 s on 4 vCPUs (Intel Xeon).", "r²SCAN+rVV10 single point with independent-particle optics (12 atoms, 64 k-points, 1 k-point for the optics, 25 empty bands): 17 s on 4 vCPUs (Intel Xeon).", "Together these used 8.5 vCPU-minutes."]}}